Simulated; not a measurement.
{"formula": "C16H17NO2S", "space_group": "P-1", "property": "relaxed structure and formation energy", "method": {"name": "r²SCAN+rVV10", "program": "dft", "known_error": "On molecular and organic crystals with hydrogen in our tests, none with a Hubbard U, it put 14 formation energies 0.1 eV per atom below their measured enthalpies, and made volumes 5% too small, on average. Its competing phases and elements may have used any of our builds. Put on one zero, their energies agreed within 0.13 meV per atom in nine of ten, but about one magnetic run in fifty ended in another state."}, "notes": ["The hull is built from a list of measured and predicted phases of these elements, in the same method. Most of those were relaxed by a learned potential and then loosely by DFT, which in a few left the potential's cell as it was.", "The formation energy leaves out zero-point energy, which matters with so much hydrogen, and in our tests those of compounds rich in N–H bonds lay 0.06 to 0.19 eV per atom below their measured enthalpies.", "The cohesive energy is relative to free atoms, and not to free molecules.", "An organic compound can lie far above the hull and still keep, since its bonds change only over high barriers.", "The groups are judged by their atoms' distances, and leave out bonds to metals.", "A label such as C1 counts that element's sites, in the structure's order.", "The formation energy is relative to graphite, H₂ molecules, O₂ molecules, N₂ molecules and orthorhombic S₈.", "Our list of phases has no other structure of this formula, so none was compared.", "In a crystal of molecules, the gap in r²SCAN+rVV10 was typically 35 to 45% narrower than by G₀W₀ in our tests."], "structure": {"cell": {"a": 8.749, "b": 9.245, "c": 10.259, "alpha": 100.75, "beta": 106.9, "gamma": 116.03}, "sites": [["C", "2i", 0.0123, 0.3172, 0.0716], ["C", "2i", 0.0157, 0.8282, 0.0256], ["C", "2i", 0.0736, 0.5016, 0.8099], ["C", "2i", 0.0773, 0.7499, 0.5861], ["C", "2i", 0.1383, 0.67, 0.9227], ["C", "2i", 0.1431, 0.5934, 0.2589], ["C", "2i", 0.1701, 0.9396, 0.6157], ["C", "2i", 0.1971, 0.4758, 0.1802], ["C", "2i", 0.1984, 0.9625, 0.1184], ["C", "2i", 0.2132, 0.0548, 0.7486], ["C", "2i", 0.2187, 0.0052, 0.5119], ["C", "2i", 0.3213, 0.8052, 0.0142], ["C", "2i", 0.305, 0.232, 0.7795], ["C", "2i", 0.3106, 0.1812, 0.5408], ["C", "2i", 0.3503, 0.9509, 0.1124], ["C", "2i", 0.3533, 0.2939, 0.6751], ["H", "2i", -0.011, 0.283, 0.3402], ["H", "2i", -0.0289, 0.6744, 0.4738], ["H", "2i", 0.1033, 0.163, 0.9731], ["H", "2i", 0.1228, 0.4263, 0.8595], ["H", "2i", 0.1316, 0.5243, 0.7297], ["H", "2i", 0.1804, 0.7102, 0.6026], ["H", "2i", 0.1996, 0.6191, 0.3761], ["H", "2i", 0.1771, 0.005, 0.8302], ["H", "2i", 0.2054, 0.7178, 0.2457], ["H", "2i", 0.1838, 0.9171, 0.4071], ["H", "2i", 0.223, 0.078, 0.1936], ["H", "2i", 0.2777, 0.5402, 0.1229], ["H", "2i", 0.3247, 0.4671, 0.3869], ["H", "2i", 0.3427, 0.3215, 0.8843], ["H", "2i", 0.3502, 0.2307, 0.4604], ["H", "2i", 0.4389, 0.7972, 0.008], ["H", "2i", 0.4921, 0.0574, 0.184], ["O", "2i", 0.3944, 0.5585, 0.5964], ["O", "2i", 0.4876, 0.3958, 0.1385], ["N", "2i", 0.3141, 0.4329, 0.2826], ["S", "2i", 0.4826, 0.5187, 0.7162]], "relaxed_in": "r²SCAN+rVV10", "before_relaxation": {"source": "a measured one from the Crystallography Open Database", "space_group": "P-1", "cell": {"a": 9.086, "b": 9.68, "c": 10.479, "alpha": 101.79, "beta": 107.19, "gamma": 115.56}, "sites": [["C", "2i", 0.015, 0.3213, 0.0843], ["C", "2i", 0.017, 0.8204, 0.011], ["C", "2i", 0.057, 0.4943, 0.802], ["C", "2i", 0.0913, 0.7872, 0.5986], ["C", "2i", 0.1254, 0.6597, 0.9117], ["C", "2i", 0.1452, 0.5811, 0.2758], ["C", "2i", 0.1873, 0.9688, 0.6261], ["C", "2i", 0.1951, 0.4742, 0.1907], ["C", "2i", 0.1948, 0.9465, 0.1029], ["C", "2i", 0.2294, 0.0843, 0.7527], ["C", "2i", 0.2376, 0.026, 0.5265], ["C", "2i", 0.3033, 0.7861, 0.0037], ["C", "2i", 0.3206, 0.2521, 0.7819], ["C", "2i", 0.3293, 0.1919, 0.5531], ["C", "2i", 0.3342, 0.9276, 0.0973], ["C", "2i", 0.372, 0.3065, 0.6817], ["H", "2i", 0.024, 0.2476, 0.3997], ["H", "2i", 0.0735, 0.725, 0.5056], ["H", "2i", 0.0787, 0.1683, 0.9863], ["H", "2i", 0.0836, 0.4256, 0.8486], ["H", "2i", 0.1116, 0.507, 0.735], ["H", "2i", 0.1631, 0.768, 0.6723], ["H", "2i", 0.1783, 0.5838, 0.3735], ["H", "2i", 0.1954, 0.0484, 0.8208], ["H", "2i", 0.2094, 0.6938, 0.2811], ["H", "2i", 0.2085, 0.9499, 0.4391], ["H", "2i", 0.2193, 0.0434, 0.1682], ["H", "2i", 0.2549, 0.5322, 0.1379], ["H", "2i", 0.2857, 0.3943, 0.3454], ["H", "2i", 0.3472, 0.3278, 0.8685], ["H", "2i", 0.3628, 0.2273, 0.4846], ["H", "2i", 0.3993, 0.7748, 0.0018], ["H", "2i", 0.4529, 0.0133, 0.1586], ["O", "2i", 0.4011, 0.5517, 0.6014], ["O", "2i", 0.4712, 0.3938, 0.1383], ["N", "2i", 0.3162, 0.4379, 0.2867], ["S", "2i", 0.4936, 0.5199, 0.7184]]}}, "values": {"formation_energy_eV_per_atom": -0.138, "energy_above_hull_meV_per_atom": 171, "cohesive_energy_eV_per_atom": 4.91, "band_gap_eV": 4.01, "gap_is_direct": false, "least_direct_gap_eV": 4.05, "density_g_per_cm3": 1.44, "volume_Å3_per_atom": 8.97, "magnetic_order": "none", "covalent_groups_of_non_metals_per_formula_unit": {"C16H17NO2S": 1}, "dimensions_of_bonding": 0, "is_polar": false, "nearest_neighbours_Å": {"H–N": 1.02, "C–H": 1.08, "C–C": 1.38, "O–S": 1.44}, "neighbours": {"C1, C5 and C7": "3 C at 1.39 to 1.51 Å", "C2, C9, C10, C11, C12, C13, C14 and C15": "1 H at 1.08 to 1.09 Å and 2 C at 1.38 to 1.40 Å (C–C–C 119 to 121°)", "C3 and C6": "2 H at 1.09 Å (106 to 107° apart) and 2 C at 1.50 to 1.55 Å (C–C–C 105 to 107°)", "C4": "3 H (2 at 1.09 and 1 at 1.10 Å) and 1 C at 1.50 Å", "C8": "1 H at 1.10 Å, 1 N at 1.48 Å and 2 C at 1.51 and 1.55 Å", "C16": "2 C at 1.39 and 1.40 Å (121° apart) and 1 S at 1.76 Å", "H1, H2, H3, H4, H5, H6, H7, H8, H9, H10, H11, H12, H14, H15, H16 and H17": "1 C at 1.08 to 1.10 Å", "H13": "1 N at 1.02 Å, facing 1 O at 1.95 Å (N–H···O 169°)", "O1 and O2": "1 S at 1.44 to 1.45 Å", "N": "1 H at 1.02 Å, 1 C at 1.48 Å and 1 S at 1.63 Å (C–N–S 118°)", "S": "2 O at 1.44 and 1.45 Å (119° apart), 1 N at 1.63 Å and 1 C at 1.76 Å"}, "lowest_mixture_of_other_formulas": [{"formula": "C", "share_of_atoms": 0.372}, {"formula": "CH4", "space_group": "I-43m", "share_of_atoms": 0.304, "formation_energy_eV_per_atom": -0.258, "structure_is_from": "the Materials Project"}, {"formula": "H2O", "space_group": "R-3", "share_of_atoms": 0.162, "formation_energy_eV_per_atom": -1.067, "structure_is_from": "the Materials Project"}, {"formula": "(NH4)2S", "space_group": "Fm-3m", "share_of_atoms": 0.112, "formation_energy_eV_per_atom": -0.377, "structure_is_from": "OQMD"}, {"formula": "(NH4)2S5", "space_group": "P2_1/c", "share_of_atoms": 0.051, "formation_energy_eV_per_atom": -0.3, "structure_is_from": "the Materials Project"}], "energy_above_that_mixture_meV_per_atom": 171}, "measured": ["The calculation began from the structure of COD 4122550 (Bagchi et al., Journal of the American Chemical Society, 2014, doi:10.1021/ja503869j)."], "notes_on_the_results": {"notes": ["DFT reaches this structure both by itself and after a learned potential has taken the relaxation's first steps. No distortion of lower symmetry was looked for, except any that an order of spins or orbitals brings, so the crystal may be unstable against one.", "Its volume ends 9% smaller than in the measured structure from which it began. The calculation leaves out thermal and zero-point expansion.", "The strongest bonds, judged by their lengths, form separate C₁₆H₁₇O₂NS groups, and the shortest contact between those is H–O at 1.95 Å. Between atoms other than H it is O–N at 2.96 Å.", "No moments survive from a start with parallel spins.", "The band gap is indirect, from the zone-boundary point k = (0, 0, 0.5) to the zone-boundary point k = (0.5, 0, −0.5). The least direct gap lies at the zone-boundary point k = (0.5, 0, 0). Here k is in the reciprocal axes of the conventional cell."]}, "run_times": {"relaxation_and_ground_state": ["The learned potential PET-MAD, first guess at the structure, which DFT may not use (74 atoms): 71 s on 4 vCPUs (AMD EPYC).", "r²SCAN+rVV10 single point, 2 runs (74 atoms, spin-polarised): 13 s (12 k-points) and 31 s (18 k-points) on 16 vCPUs.", "r²SCAN+rVV10 relaxation, 4 runs (74 atoms): from 16 s (18 k-points, 2 steps) to 49 s (72 k-points, 2 steps) on 16 vCPUs, summing to 2.1 min.", "r²SCAN+rVV10 single point with band energies, 3 runs (74 atoms, 18 k-points): from 8 s (bands at 15 k-points) to 82 s (bands at 97 k-points) on 16 vCPUs, summing to 1.9 min.", "Together these used 82 vCPU-minutes."]}}